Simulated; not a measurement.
{"formula": "CaCuO2", "space_group": "P4/mmm", "property": "orbital make-up of the electronic states", "method": {"name": "r²SCAN, with Löwdin's projections of the states", "program": "our DFT code", "known_error": "In our tests on 61 crystals, our DFT code and VASP agreed within 0.05 eV on a centre and 1 point on a share nine times in ten, but another choice of orbitals often changes a share by 10 to 60% of itself, and typically moves a centre by 0.1 eV, or by 0.3 for an early metal's d and 0.7 for a metal's p."}, "notes": ["Our DFT code projects the states on free atoms' orbitals, made orthogonal by Löwdin's method, and our own script averages over energy, so counts and shares are approximate.", "A shell's centre is the mean energy of the middle 80% of its filled states, over all its element's atoms, and its marks are the means around their 10% and 90% points. Its count includes its share of the bonds, so a formally empty shell has one too.", "What a shell has below the lowest energy that is counted, as in the 2s bands of N, O and F, is left out, so its count can be short.", "Energies are from the valence-band top, and states are counted down to −12 eV. A shell may have gaps between its marks, so its centre is a mean and needn't be a level. Weight in a distant band can pull a mark far out, and the centre too.", "The shares of the highest filled and the lowest empty state are means over any states that are degenerate with them. Those within 0.3 eV can differ, since a flatter band nearby can outweigh that state.", "The rest of the states lies in shells that aren't named, such as most elements' outer s, or in no orbital, as between the atoms. Most metals' empty p shells aren't projected on, so their neighbours' counts and shares take in part of that weight.", "The empty d shell of Ca is projected on for the shares, and not for the counts.", "The d shell of Ca is wide enough to take in part of the neighbours' states, so its weight in the filled states can be too high.", "The remaining notes are on the crystal's structure and ground state.", "A non-collinear magnetic order, of which none was calculated, may be lower.", "r²SCAN can choose the wrong magnetic order, or give one to a crystal that really has none."], "caution": "The crystal's structure or ground state is in some doubt; see the notes after the results.", "structure": {"cell": {"a": 3.833, "c": 3.165}, "sites": [["Ca", "1a", 0, 0, 0], ["Cu", "1d", 0.5, 0.5, 0.5], ["O", "2e", 0, 0.5, 0.5]], "relaxed_in": "r²SCAN", "starting_structure": "a calculated one from the Materials Project"}, "values": {"filled_shells": {"Cu 3d": {"electrons_per_atom": 9.3, "centre_eV": -3.04, "lower_mark_eV": -5.2, "upper_mark_eV": -1.3}, "O 2p": {"electrons_per_atom": 5.3, "centre_eV": -3.24, "lower_mark_eV": -5.7, "upper_mark_eV": -1.2}}, "shares_within_0.3_eV_of_the_valence_band_top_percent": {"O 2p": 59, "Cu 3d": 36, "the rest": 5}, "shares_within_0.3_eV_of_the_conduction_band_bottom_percent": {"Cu 3d": 63, "O 2p": 19, "Ca 3d": 1, "the rest": 17}, "shares_of_the_highest_filled_state_percent": {"O 2p": 62, "Cu 3d": 34, "the rest": 4}, "shares_of_the_lowest_empty_state_percent": {"Cu 3d": 65, "O 2p": 14, "Ca 3d": 1, "the rest": 20}}, "ground_state": {"method": "r²SCAN", "program": "our DFT code", "energy_above_hull_meV_per_atom": 8, "magnetic_order": "antiferromagnetic"}, "notes_on_the_results": {"notes": ["The remaining notes are on the crystal's structure and ground state.", "Learned potentials relaxed some other structures of this formula and put them higher, and DFT didn't calculate them, so one may still be lower.", "Without a U, the gap in r²SCAN of a compound with moments on an open d shell can be several times too narrow."]}, "run_times": {"this_property": ["Our DFT code, r²SCAN single point with density of states, 2 runs (8 atoms, 8×8×8 k-mesh, 15×15×15 k-mesh for the density of states, spin-polarised): 9 to 39 s each on 16 vCPUs (AMD EPYC).", "Of these, the runs added for the analysis of the shells used 10 vCPU-minutes.", "Of these, the runs added for the analysis of the band edges used 2.4 vCPU-minutes."]}}